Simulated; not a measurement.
{"formula": "Sr2CaWO6", "space_group": "I4/m", "property": "Seebeck coefficient against doping and temperature", "of": {"carriers": "holes"}, "method": {"name": "Boltzmann equation at a constant relaxation time, on r²SCAN's bands with spin–orbit coupling", "program": "The DFT code and BoltzTraP2 26.3.1", "known_error": "In our only tests with gaps over 1 eV in r²SCAN, on three oxides and TiCoSb, whose gaps reach 2.2 eV, it fell short of all 14 measured coefficients, typically by a third."}, "notes": ["BoltzTraP2 interpolated the bands from 220 k-points that symmetry leaves distinct, and misses further points near the edges by about 1 meV.", "Each mass is that of one parabolic band with as many holes and the same conductivity or Seebeck coefficient.", "The values without an axis are for grains of all orientations side by side.", "While one sign of carrier conducts, the coefficient depends on how the relaxation time changes with energy, and not on its length. The second set of values has scattering in proportion to the density of states, which in doped crystals missed measurements by more, nearly always falling short, and sometimes had the wrong sign.", "Doping only moves the Fermi level in the static crystal's bands, which is crude at 10²¹ per cm³. Phonon drag and polarons are left out, and whether the crystal can be so doped or so heated isn't calculated.", "The remaining notes are on the crystal's structure and ground state.", "A real form can lie above another if it is made at high pressure or temperature. DFT can also misrank two forms, as r²SCAN puts rutile above anatase, and hcp Co above bcc.", "In a wide-gap oxide of Ti, V, Nb, Ta, Mo or W, the gap in r²SCAN is typically 0 to 15% below the measured edge of absorption, by our tests."], "caution": "Some of these results are doubtful; see the notes after them.", "values": {"net_doping_per_cm3": [1e+18, 1e+19, 1e+20, 1e+21], "seebeck_coefficient_microvolt_per_K": {"300 K": [809, 611, 413, 214], "600 K": [860, 662, 464, 265], "900 K": [898, 699, 501, 303]}, "seebeck_coefficient_with_scattering_by_density_of_states_microvolt_per_K": {"300 K": [785, 587, 389, 195], "600 K": [857, 659, 461, 264], "900 K": [901, 702, 504, 307]}, "seebeck_coefficient_by_axis_microvolt_per_K": {"a": {"300 K": [808, 609, 411, 211], "600 K": [850, 652, 453, 254], "900 K": [884, 686, 488, 289]}, "c": {"300 K": [826, 628, 431, 245], "600 K": [924, 726, 528, 331], "900 K": [953, 755, 557, 358]}}, "conductivity_over_relaxation_time_1e18_per_ohm_m_s": {"300 K": [0.0059, 0.059, 0.59, 5.7], "600 K": [0.0044, 0.044, 0.44, 4.2], "900 K": [0.0036, 0.036, 0.36, 3.5]}, "conductivity_over_relaxation_time_by_axis_1e18_per_ohm_m_s": {"a": {"300 K": [0.008, 0.08, 0.8, 7.7], "600 K": [0.0056, 0.056, 0.56, 5.4], "900 K": [0.0044, 0.044, 0.44, 4.3]}, "c": {"300 K": [0.0018, 0.018, 0.17, 1.7], "600 K": [0.0019, 0.019, 0.19, 1.9], "900 K": [0.0021, 0.021, 0.21, 2.1]}}, "fermi_level_below_the_valence_band_top_eV": {"300 K": [-0.19, -0.13, -0.07, -0.01], "600 K": [-0.43, -0.31, -0.19, -0.06], "900 K": [-0.68, -0.5, -0.32, -0.14]}, "conductivity_mass_in_electron_masses": {"300 K": [4.8, 4.8, 4.8, 5.0], "600 K": [6.4, 6.4, 6.4, 6.7], "900 K": [7.7, 7.7, 7.7, 7.9]}, "seebeck_mass_in_electron_masses": {"300 K": [12, 12, 11, 11], "600 K": [8.6, 8.6, 8.6, 8.3], "900 K": [7.6, 7.6, 7.6, 7.5]}, "highest_power_factor_over_relaxation_time_1e10_W_per_m_K2_s": {"300 K": 26, "600 K": 30, "900 K": 33}, "doping_at_that_power_factor_per_cm3": {"300 K": 1e+21, "600 K": 1e+21, "900 K": 1e+21}, "seebeck_coefficient_at_that_power_factor_microvolt_per_K": {"300 K": 214, "600 K": 265, "900 K": 303}, "gap_of_these_bands_eV": 3.48}, "structure": {"cell": {"a": 5.754, "c": 8.355}, "sites": [["Sr", "4d", 0, 0.5, 0.25], ["Ca", "2a", 0, 0, 0], ["W", "2b", 0, 0, 0.5], ["O", "4e", 0, 0, 0.2694], ["O", "8h", 0.2091, 0.3366, 0]], "relaxed_in": "r²SCAN", "starting_structure": "a calculated one from the Materials Project"}, "ground_state": {"method": "r²SCAN", "program": "dft", "energy_above_hull_meV_per_atom": 17, "magnetic_order": "none"}, "notes_on_the_results": {"notes": ["The bands have a gap of 3.48 eV, against a gap of 3.51 eV without spin–orbit coupling.", "Within 0.3 eV of their top, the valence bands have maxima at the zone-boundary point k = (0.5, 0, 0.5) (4 valleys), at a point near k = (0.19, 0.31, 0) (4 valleys, 0.09 eV lower), at Γ (one valley, 0.13 eV lower), at Γ (one valley, 0.17 eV lower) and further off at other points. Here k is in the reciprocal axes of the conventional cell. Valleys with a barrier of under 15 meV between them count as one.", "The highest power factor is sought among the dopings of 10¹⁷ to 10²¹ per cm³ that give the coefficient the carriers' own sign, and leave the Fermi level within 0.5 eV of the gap. At 300, 600 and 900 K it is still rising at one of those limits.", "The remaining notes are on the crystal's structure and ground state.", "The crystal lies 17 meV per atom above another structure of this formula, a measured one (COD 2104688) in space group P2_1/c."]}, "run_times": {"this_property": ["r²SCAN+SOC single point with band energies, 3 runs (10 atoms, 4×4×4 k-mesh): from 8 s (bands at 14 k-points) to 25 s (bands at 198 k-points) on 16 vCPUs, summing to 42 s.", "BoltzTraP2, band interpolation and Boltzmann transport (10 atoms, 12 bands, 220 irreducible k-points): 7 s on 4 vCPUs (AMD EPYC).", "BoltzTraP2, band interpolation and search for valleys (10 atoms, 12 bands, 220 irreducible k-points): 4 s on 4 vCPUs (AMD EPYC).", "Together these used 12 vCPU-minutes."]}}